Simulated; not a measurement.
{"formula": "Ba2CaSn2", "space_group": "C2/m", "property": "Bader charges", "method": {"name": "r²SCAN, with Bader's analysis of the density", "program": "our DFT code", "known_error": "In our tests on over 100 crystals, our DFT code's and VASP's mean charges of an element differed by 0.01 e in the median, and by about 0.3 e at most, in perchlorates, where our DFT code's match a calculation with all the electrons."}, "notes": ["Sites are numbered by element in the order of the structure's list, and are given only where an element's atoms differ by 0.05 e or more.", "A Bader charge is not an oxidation state: in a salt it's usually smaller, and in an alloy it also counts how the atoms share the space.", "Our own script averages the atoms' charges, and gives any maximum of the density on a bond between two like atoms of a non-metal or metalloid to those atoms.", "Electrons between the atoms, as in an electride, count as an atom's unless the density has a maximum there.", "The values leave out spin–orbit coupling."], "caution": "The crystal's structure or ground state is in some doubt; see the notes after the results.", "structure": {"cell": {"a": 13.477, "b": 5.299, "c": 12.736, "beta": 119.91}, "sites": [["Ba", "4i", 0.0152, 0, 0.1812], ["Ba", "4i", 0.1759, 0, 0.5944], ["Ca", "4i", 0.2832, 0, 0.1293], ["Sn", "4i", 0.3718, 0, 0.9325], ["Sn", "4i", 0.4844, 0, 0.611]], "relaxed_in": "r²SCAN", "starting_structure": "a calculated one from the Alexandria database"}, "values": {"mean_charges_e": {"Ba": 1.18, "Ca": 1.29, "Sn": -1.82}, "charges_of_unlike_sites_e": {"Sn1": -1.88, "Sn2": -1.77}, "mean_basin_volumes_Å3": {"Ba": 34.2, "Ca": 17.5, "Sn": 55.7}}, "ground_state": {"method": "r²SCAN", "program": "our DFT code", "energy_above_hull_meV_per_atom": 71, "magnetic_order": "none"}, "notes_on_the_results": {"notes": ["The remaining notes are on the crystal's structure and ground state.", "The ground state's bands, in r²SCAN, touch or overlap only slightly, and that functional can close a real gap."]}, "run_times": {"this_property": ["Our DFT code, r²SCAN single point with Bader charges (10 atoms, 240 k-points): 17 s on 16 vCPUs (AMD EPYC)."]}}